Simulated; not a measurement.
{"formula": "MgTi2Pt3", "space_group": "Cmmm", "property": "magnetic ground state among collinear orders", "method": {"name": "r²SCAN", "program": "dft", "known_error": "On metals with no moment on V to Ni or in an f shell in our tests, it told rightly whether a magnet has a net moment or is an antiferromagnet in 4 of 7, gave moments to 7 of 18 that have no magnetic order, and made weak magnets' moments several times too large. Its competing phases and elements may have used any of our builds. Put on one zero, their energies agreed within 0.13 meV per atom in nine of ten, but about one magnetic run in fifty ended in another state."}, "notes": ["The moments are spins alone, and a site's is that within a sphere whose radius is about 0.4 of its atom's shortest bond.", "A label such as Ti2 counts that element's sites, in the structure's order.", "The values with spin–orbit coupling rest on a further run, with no atom moved and the spins started along c. All the others leave it out.", "r²SCAN can give a metal moments that are too large, or that the real one lacks, and can choose the wrong order."], "caution": "Some of these results are doubtful; see the notes after them.", "values": {"magnetic_order": "antiferromagnetic", "kind_of_order_is_decided_in_this_method": false, "net_moment_μB_per_formula_unit": 0.0, "site_moments_μB": {"Ti2": [0.74, -0.74], "Ti3": [0.56, -0.56]}, "with_spin_orbit": {"sizes_of_spin_moments_μB": {"Ti": {"from": 0.0, "to": 0.74}}}, "without_it_on_the_same_k_points": {"sizes_of_spin_moments_μB": {"Ti": {"from": 0.0, "to": 0.75}}}, "list_of_orders": [{"order": "the ground state's order (spins opposed in none of the Ti2–Ti3 pairs at 2.86 Å, none of the Ti3–Ti3 pairs at 2.90 Å and all of the Ti2–Ti2 pairs at 7.48 Å)", "energy_meV_per_magnetic_atom": -1.1}, {"order": "parallel spins", "energy_meV_per_magnetic_atom": 0}, {"order": "spins opposed in none of the Ti2–Ti3 pairs at 2.86 Å, all of the Ti3–Ti3 pairs at 2.90 Å and all of the Ti2–Ti2 pairs at 7.48 Å", "energy_meV_per_magnetic_atom": 8.9}, {"order": "spins opposed in all of the Ti2–Ti3 pairs at 2.86 Å, none of the Ti3–Ti3 pairs at 2.90 Å and none of the Ti2–Ti2 pairs at 7.48 Å (0.3 μB on Ti)", "energy_meV_per_magnetic_atom": 47}]}, "structure": {"cell": {"a": 4.074, "b": 12.192, "c": 7.455}, "sites": [["Mg", "4i", 0, 0.3295, 0], ["Ti", "2a", 0, 0, 0], ["Ti", "2d", 0, 0, 0.5], ["Ti", "4j", 0, 0.3355, 0.5], ["Pt", "4l", 0, 0.5, 0.2403], ["Pt", "8n", 0, 0.1639, 0.2524]], "relaxed_in": "r²SCAN", "starting_structure": "a calculated one from the Alexandria database"}, "ground_state": {"method": "r²SCAN", "program": "dft", "energy_above_hull_meV_per_atom": 32}, "notes_on_the_results": {"notes": ["By their coarse meshes of k-points, the list's energies can be several meV off.", "The magnetic order is undecided, since the lowest states are too close to rank with confidence. One of them has a net moment of 1.2 μB per formula unit, and the values are for another. Spins are parallel out to 6.46 Å, and opposed in all of the Ti2–Ti2 pairs at 7.45 Å and in all of the Ti3–Ti3 pairs at 7.45 Å. The spins form alternating (001) layers, 7.5 Å apart.", "This is the lowest state found from 15 collinear starts. The list's distances and energies, per magnetic atom, are from rougher runs with fewer k-points, on the structure relaxed from parallel spins. With the two compared states relaxed and with the full k-points, this state lies 0.4 meV per magnetic atom below parallel spins. The list leaves out further states, from +10.3 up. The atoms that count as magnetic here are 3/4 of the Ti."]}}